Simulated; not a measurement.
{"material": "amorphous Sc₀.₉Ta₀.₁O₁.₃₇N₀.₁₅ on monolayer WSe₂", "family": "amorphous insulators on monolayer channels", "design": {"channel": "WSe2", "host": "Sc", "guest": "Ta", "share": 0.1, "nitrogen": 0.1}, "what": "one cell of amorphous Sc₀.₉Ta₀.₁O₁.₃₇N₀.₁₅", "formula": "Sc38Ta4N6O58", "method": "Quenched from the melt with the learned potential PET-MAD, which also gave the vibrations, and relaxed with its cell in r²SCAN (our DFT code). The gap with vibrations is from one snapshot, so its difference from the gap at rest is noisy. A gap is at Γ. It passes over one filled level for every 20 anions, and up to as many empty ones that are spread over fewer than ten atoms. Our DFT code is version 0.2.0, and VASP is version 6.6.1, in our patched build r10. PET-MAD gives forces in two ways, as the gradient of its energy and by a quicker direct prediction, which needn't agree with it. This cell was quenched with the gradient, and the glasses in the method's own check against measurements with the direct forces. The optical permittivity is from r²SCAN in VASP.", "check_against_measurements": {"summary": "This method failed its check, against 20 barriers for holes by photoemission on MoS₂ and WS₂ of one or more layers. A change of insulator was 1.31 eV off (root mean square), where 0.5 was allowed and predicting no change gives 1.28. The values were 1.0 eV off, and the worst, one each of TiO₂ and ZnO, 2.5 eV. Three changes of channel on silica were 0.95 eV off, against 0.57. Six conduction edges by internal photoemission were from 0.4 eV too low to 1.4 eV too high. These figures are from before hydrogen was tethered to the anions in the melt. The channel's gap, which the barrier for electrons subtracts, is unchecked, as are the density, the permittivity and the bonds.", "properties": {}}, "caveats": ["By our own rule, a cell is partly crystallised if its cations' strongest Bragg peak is over half a perfect crystal's. Glassy ones have 0.15 to 0.4 of it, and some lie between.", "The hybrid's gaps of these glasses can miss those of real films by about 2 eV either way. Silica's is 9.9 eV against a measured 8.9 (Afanas'ev and Stesmans, 2000)."], "quench_ps": 14.1, "partly_crystallised": false, "density_g_cm3": 4.278, "optical_permittivity_zz": 4.498, "gap_ev": {"r2scan": 3.536, "hse06": 4.526, "dielectric_dependent_pbe0": 5.046, "dielectric_dependent_pbe0_with_vibrations": 5.17}, "cations": {"Sc": {"anions_around": 5.816, "median_bond_angstrom": 2.12}, "Ta": {"anions_around": 6.0, "median_bond_angstrom": 2.033}}, "largest_force_left_ev_angstrom": 0.033, "structure_from_learned_potential": {"lattice_angstrom": [[11.032, 0.0, 0.0], [0.0, 11.032, 0.0], [0.0, 0.0, 11.032]], "sites_fractional": [["Sc", 0.1056, 0.0151, 0.0453], ["Sc", 0.283, 0.2812, 0.0881], ["Sc", 0.7122, 0.5834, 0.7368], ["Ta", 0.4726, 0.1353, 0.8939], ["O", 0.31, 0.6612, 0.5503], ["Sc", 0.1705, 0.9916, 0.4863], ["Ta", 0.2524, 0.0086, 0.765], ["Sc", 0.8893, 0.752, 0.4751], ["O", 0.1499, 0.6265, 0.7742], ["O", 0.9227, 0.4091, 0.574], ["O", 0.9932, 0.1276, 0.4403], ["Sc", 0.3745, 0.9267, 0.0731], ["O", 0.864, 0.5279, 0.8231], ["Sc", 0.7556, 0.4045, 0.9556], ["O", 0.0185, 0.1822, 0.1029], ["O", 0.8194, 0.5667, 0.394], ["O", 0.1606, 0.8687, 0.8524], ["O", 0.3654, 0.2637, 0.5361], ["O", 0.5281, 0.7463, 0.4174], ["Sc", 0.6034, 0.9231, 0.382], ["O", 0.4047, 0.4197, 0.0677], ["Sc", 0.888, 0.6641, 0.9732], ["N", 0.8582, 0.2632, 0.8945], ["N", 0.344, 0.6592, 0.9113], ["O", 0.8212, 0.8231, 0.0444], ["Sc", 0.2917, 0.2748, 0.7183], ["Sc", 0.7755, 0.4493, 0.2414], ["Sc", 0.3357, 0.6093, 0.7195], ["O", 0.6575, 0.4795, 0.5914], ["Sc", 0.1015, 0.7834, 0.2306], ["Sc", 0.6535, 0.842, 0.6724], ["O", 0.1125, 0.5847, 0.2972], ["O", 0.3763, 0.9679, 0.8955], ["O", 0.4113, 0.2685, 0.2629], ["O", 0.5516, 0.0987, 0.3678], ["O", 0.9512, 0.3834, 0.2784], ["Sc", 0.7456, 0.3266, 0.5415], ["O", 0.7366, 0.7107, 0.5806], ["O", 0.8682, 0.1899, 0.6343], ["Sc", 0.8524, 0.8989, 0.2348], ["Sc", 0.0612, 0.4736, 0.1455], ["O", 0.1679, 0.1229, 0.637], ["O", 0.1565, 0.1138, 0.8755], ["O", 0.2098, 0.8356, 0.0764], ["Sc", 0.4686, 0.4122, 0.8982], ["Sc", 0.8743, 0.0264, 0.5439], ["O", 0.2125, 0.1487, 0.3619], ["Sc", 0.0077, 0.5084, 0.7107], ["O", 0.6086, 0.5542, 0.2646], ["N", 0.3551, 0.2508, 0.913], ["Sc", 0.0489, 0.2632, 0.9035], ["O", 0.7842, 0.9731, 0.7022], ["O", 0.103, 0.3454, 0.7397], ["O", 0.4904, 0.7357, 0.7074], ["O", 0.3721, 0.6353, 0.2218], ["Sc", 0.9927, 0.4996, 0.4236], ["Sc", 0.2714, 0.64, 0.3756], ["O", 0.1826, 0.3442, 0.2348], ["O", 0.5135, 0.0729, 0.0632], ["O", 0.3586, 0.4705, 0.3899], ["N", 0.4018, 0.1088, 0.7255], ["Ta", 0.2827, 0.3167, 0.3962], ["Ta", 0.1892, 0.718, 0.9361], ["Sc", 0.8446, 0.902, 0.869], ["O", 0.5965, 0.2584, 0.869], ["Sc", 0.5229, 0.7333, 0.2243], ["Sc", 0.3735, 0.072, 0.2943], ["N", 0.6144, 0.5303, 0.8873], ["O", 0.4448, 0.909, 0.2444], ["O", 0.7118, 0.0363, 0.9232], ["O", 0.751, 0.066, 0.1821], ["O", 0.0666, 0.6425, 0.0437], ["Sc", 0.395, 0.8287, 0.5496], ["O", 0.0259, 0.9512, 0.1988], ["Sc", 0.8456, 0.1414, 0.0346], ["Sc", 0.6499, 0.9395, 0.0708], ["O", 0.3723, 0.4363, 0.7412], ["Sc", 0.6328, 0.2023, 0.2393], ["N", 0.2372, 0.8882, 0.638], ["Sc", 0.0815, 0.7832, 0.6848], ["O", 0.2721, 0.0801, 0.1258], ["O", 0.7011, 0.7619, 0.8302], ["O", 0.1351, 0.3809, 0.0076], ["Sc", 0.0489, 0.2134, 0.2809], ["O", 0.7879, 0.9219, 0.424], ["O", 0.3549, 0.9983, 0.463], ["Sc", 0.531, 0.7025, 0.895], ["O", 0.7068, 0.3199, 0.1167], ["O", 0.9509, 0.019, 0.9494], ["O", 0.6387, 0.2037, 0.6206], ["O", 0.5544, 0.9426, 0.5647], ["Sc", 0.4902, 0.1195, 0.5574], ["O", 0.6753, 0.8393, 0.2326], ["O", 0.8604, 0.5116, 0.0804], ["Sc", 0.6474, 0.5991, 0.4537], ["O", 0.2043, 0.818, 0.3705], ["O", 0.9545, 0.7613, 0.8265], ["Sc", 0.033, 0.2503, 0.587], ["O", 0.1328, 0.3655, 0.4708], ["O", 0.0093, 0.638, 0.5686], ["O", 0.9366, 0.7587, 0.3046], ["Sc", 0.7453, 0.1599, 0.7743], ["O", 0.7076, 0.3151, 0.3628], ["O", 0.9963, 0.8907, 0.557], ["Sc", 0.4502, 0.4691, 0.2292], ["O", 0.5242, 0.805, 0.0446]]}, "structure_after_r2scan": {"lattice_angstrom": [[11.038, 0.216, -0.046], [0.216, 10.967, -0.084], [-0.046, -0.084, 11.05]], "sites_fractional": [["Sc", 0.1005, 0.0171, 0.047], ["Sc", 0.2849, 0.2813, 0.0866], ["Sc", 0.7118, 0.583, 0.7377], ["Ta", 0.4739, 0.1309, 0.8931], ["O", 0.3136, 0.6651, 0.5504], ["Sc", 0.1739, 0.9911, 0.4809], ["Ta", 0.253, 0.0085, 0.7639], ["Sc", 0.889, 0.7538, 0.4725], ["O", 0.1552, 0.6225, 0.7676], ["O", 0.9206, 0.4118, 0.5746], ["O", 0.9963, 0.126, 0.4412], ["Sc", 0.3696, 0.9236, 0.0693], ["O", 0.8659, 0.5289, 0.8266], ["Sc", 0.7567, 0.4099, 0.959], ["O", 0.0096, 0.1855, 0.1035], ["O", 0.8204, 0.5712, 0.3914], ["O", 0.1626, 0.8685, 0.8444], ["O", 0.3641, 0.263, 0.5354], ["O", 0.5288, 0.7481, 0.4157], ["Sc", 0.6039, 0.9206, 0.3839], ["O", 0.4051, 0.4187, 0.0694], ["Sc", 0.89, 0.6636, 0.9756], ["N", 0.8533, 0.2634, 0.8929], ["N", 0.3421, 0.6642, 0.9081], ["O", 0.8214, 0.8265, 0.0458], ["Sc", 0.2901, 0.2752, 0.7191], ["Sc", 0.7772, 0.447, 0.2433], ["Sc", 0.3401, 0.608, 0.7172], ["O", 0.658, 0.4823, 0.5896], ["Sc", 0.0994, 0.7833, 0.2254], ["Sc", 0.6579, 0.8447, 0.679], ["O", 0.1125, 0.5836, 0.2996], ["O", 0.3797, 0.9639, 0.8921], ["O", 0.4132, 0.2671, 0.2623], ["O", 0.5522, 0.0974, 0.3673], ["O", 0.9524, 0.3815, 0.2826], ["Sc", 0.7465, 0.3254, 0.5423], ["O", 0.7394, 0.7132, 0.5811], ["O", 0.8708, 0.1915, 0.6371], ["Sc", 0.8499, 0.9014, 0.2344], ["Sc", 0.0586, 0.4733, 0.149], ["O", 0.1712, 0.1249, 0.6387], ["O", 0.1524, 0.1112, 0.8777], ["O", 0.2032, 0.8398, 0.0714], ["Sc", 0.4679, 0.4092, 0.899], ["Sc", 0.8754, 0.028, 0.5439], ["O", 0.2144, 0.1492, 0.3635], ["Sc", 0.0085, 0.5112, 0.7115], ["O", 0.6081, 0.5514, 0.2652], ["N", 0.3539, 0.2498, 0.9114], ["Sc", 0.0439, 0.2628, 0.9041], ["O", 0.7894, 0.972, 0.7034], ["O", 0.1004, 0.3454, 0.7428], ["O", 0.4964, 0.7355, 0.7066], ["O", 0.3706, 0.6389, 0.2251], ["Sc", 0.9942, 0.4995, 0.4262], ["Sc", 0.2685, 0.6434, 0.3773], ["O", 0.1814, 0.3409, 0.2364], ["O", 0.5068, 0.0707, 0.0636], ["O", 0.356, 0.4708, 0.3895], ["N", 0.4042, 0.1044, 0.7244], ["Ta", 0.2813, 0.3192, 0.3959], ["Ta", 0.1824, 0.7181, 0.9308], ["Sc", 0.8475, 0.9012, 0.8713], ["O", 0.5925, 0.2549, 0.8661], ["Sc", 0.523, 0.7321, 0.2227], ["Sc", 0.3742, 0.0716, 0.2926], ["N", 0.6125, 0.5288, 0.8851], ["O", 0.4401, 0.9068, 0.2407], ["O", 0.704, 0.0344, 0.9207], ["O", 0.7456, 0.0662, 0.1797], ["O", 0.069, 0.643, 0.0478], ["Sc", 0.4028, 0.8289, 0.5523], ["O", 0.0215, 0.9548, 0.1997], ["Sc", 0.8373, 0.1478, 0.0378], ["Sc", 0.6486, 0.9373, 0.0697], ["O", 0.3728, 0.4334, 0.7418], ["Sc", 0.6285, 0.2044, 0.2419], ["N", 0.2388, 0.8893, 0.6347], ["Sc", 0.0897, 0.7826, 0.6772], ["O", 0.267, 0.0824, 0.1251], ["O", 0.7057, 0.7586, 0.8346], ["O", 0.1324, 0.3776, 0.0106], ["Sc", 0.05, 0.2101, 0.2806], ["O", 0.7887, 0.9251, 0.4222], ["O", 0.3597, 0.9943, 0.4605], ["Sc", 0.5287, 0.7041, 0.8931], ["O", 0.711, 0.3165, 0.1164], ["O", 0.9458, 0.0206, 0.951], ["O", 0.6415, 0.2022, 0.6164], ["O", 0.5592, 0.9415, 0.5662], ["Sc", 0.4916, 0.1201, 0.5578], ["O", 0.6745, 0.8376, 0.2325], ["O", 0.8625, 0.5114, 0.0844], ["Sc", 0.6502, 0.6016, 0.4545], ["O", 0.1981, 0.8228, 0.3689], ["O", 0.9675, 0.7562, 0.8371], ["Sc", 0.0327, 0.2508, 0.5878], ["O", 0.1335, 0.3679, 0.4764], ["O", 0.0122, 0.6379, 0.5661], ["O", 0.9375, 0.7597, 0.3021], ["Sc", 0.7439, 0.1586, 0.7735], ["O", 0.7085, 0.3152, 0.3631], ["O", 0.9966, 0.8893, 0.557], ["Sc", 0.4491, 0.4701, 0.231], ["O", 0.5257, 0.8028, 0.0452]]}, "run_times": ["r²SCAN and HSE06 on the channel in our DFT code, 2 runs (3 to 12 atoms): 24 to 45 s each on 16 vCPUs (AMD EPYC, Intel Xeon).", "melt and quench of the film with PET-MAD, 16 runs (138 atoms): 1,621 to 3,573 s each on 4 vCPUs (AMD EPYC).", "relaxation of the sheet on the film with PET-MAD and D3, 16 runs (174 atoms): 411 to 830 s each on 4 vCPUs (AMD EPYC).", "r²SCAN+rVV10 relaxation of the stack in our DFT code, 16 runs (174 atoms): 95 to 420 s each on 16 vCPUs (AMD EPYC, Intel Xeon).", "melt, quench and vibrations of the glass with PET-MAD, on its energy's gradient, 6 runs (106 atoms): 3,621 to 3,805 s each on 4 vCPUs (AMD EPYC).", "r²SCAN relaxation of the glass in our DFT code, 6 runs (106 atoms): 152 to 903 s each on 16 vCPUs (AMD EPYC, Intel Xeon).", "levels of the glass in our DFT code, once with HSE06 and twice with dielectric-dependent PBE0, 6 runs (106 atoms): 280 to 462 s each on 16 vCPUs (AMD EPYC, Intel Xeon)."]}